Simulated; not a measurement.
{"formula": "CsRb2MoCl8", "space_group": "P2/m", "property": "relaxed structure and formation energy", "method": {"name": "r²SCAN+U+rVV10 (U = 2.7 eV on Mo)", "program": "dft", "known_error": "On oxides and halides with a U in our tests, it missed measured formation enthalpies by 0.03 eV per atom and volumes by 2% on average. Its competing phases and elements may have used any of our builds. Put on one zero, their energies agreed within 0.13 meV per atom in nine of ten, but about one magnetic run in fifty ended in another state."}, "notes": ["DFT took every step of the relaxation. No distortion of lower symmetry was looked for, except any that an order of spins or orbitals brings, so the crystal may be unstable against one.", "The hull is built from a list of measured and predicted phases of these elements, in the same method. Most of those were relaxed by a learned potential and then loosely by DFT, which in a few left the potential's cell as it was.", "The energies of the metals with a U, and of O₂, F₂ and Cl₂, each have a shift that is fitted to measured formation enthalpies.", "The states at the Fermi level are averaged over about 0.1 eV.", "A label such as Cl1 counts that element's sites, in the structure's order.", "The formation energy is relative to bcc Cs, bcc Rb, Mo's fitted energy and Cl₂'s fitted energy.", "Our list of phases has no other structure of this formula, so none was compared.", "r²SCAN+U+rVV10 can choose the wrong magnetic order, or give one to a crystal that really has none.", "With a U, an order of the d orbitals can distort a crystal far more than it really does."], "caution": "Some of these results are doubtful; see the notes after them.", "structure": {"cell": {"a": 5.641, "b": 6.838, "c": 9.372, "beta": 106.2}, "sites": [["Cs", "1a", 0, 0, 0], ["Rb", "2n", 0.3562, 0.5, 0.6889], ["Mo", "1c", 0, 0, 0.5], ["Cl", "2m", 0.3516, 0, 0.7231], ["Cl", "2n", 0.2417, 0.5, 0.0005], ["Cl", "4o", -0.1755, 0.245, 0.6195]], "relaxed_in": "r²SCAN+U+rVV10 (U = 2.7 eV on Mo)", "before_relaxation": {"source": "a calculated one from the Alexandria database", "space_group": "P2/m", "cell": {"a": 6.059, "b": 10.272, "c": 7.403, "beta": 106.36}, "sites": [["Cs", "1a", 0, 0, 0], ["Rb", "2l", 0.5, 0.2428, 0.5], ["Mo", "1b", 0, 0.5, 0], ["Cl", "2m", 0.4151, 0, 0.734], ["Cl", "2n", 0.3858, 0.5, 0.1846], ["Cl", "4o", 0.0814, 0.3365, 0.8029]]}}, "values": {"formation_energy_eV_per_atom": -1.631, "energy_above_hull_meV_per_atom": 56, "band_gap_eV": 0.0, "states_at_fermi_level_per_eV_per_atom": 0.05, "unenhanced_sommerfeld_coefficient_mJ_per_K2_per_mol_of_atoms": 0.12, "density_g_per_cm3": 3.27, "volume_Å3_per_atom": 28.93, "magnetic_order": "ferromagnetic", "kind_of_order_is_decided_in_this_method": false, "net_moment_μB_per_formula_unit": 2.0, "dimensions_of_bonding": 3, "is_polar": false, "nearest_neighbours_Å": {"Mo–Cl": 2.38, "Cl–Cl": 2.72, "Rb–Cl": 3.15, "Cs–Cl": 3.68}, "neighbours": {"Cs": "12 Cl (6 at 3.68, 4 at 3.81 and 2 at 3.85 Å) [distorted CsCl₁₂ icosahedron]", "Rb": "10 Cl at 3.15 to 3.43 Å", "Mo": "6 Cl (4 at 2.38 and 2 at 2.45 Å) [MoCl₆ octahedron, angles 87 to 93°]", "Cl1": "1 Mo at 2.45 Å, 2 Rb at 3.43 Å and 2 Cs at 3.68 and 3.85 Å", "Cl2": "1 Cl at 2.72 Å, 2 Rb at 3.15 and 3.16 Å and 2 Cs at 3.68 Å", "Cl3": "1 Mo at 2.38 Å, 3 Rb (1 at 3.28, 1 at 3.37 and 1 at 3.38 Å) and 1 Cs at 3.81 Å"}, "lowest_mixture_of_other_formulas": [{"formula": "Cs2MoCl6", "space_group": "Fm-3m", "share_of_atoms": 0.375, "formation_energy_eV_per_atom": -1.755, "structure_is_from": "the Materials Project"}, {"formula": "Rb2MoCl6", "space_group": "Fm-3m", "share_of_atoms": 0.375, "formation_energy_eV_per_atom": -1.708, "structure_is_by_analogy": true}, {"formula": "RbCl3", "space_group": "Pnma", "share_of_atoms": 0.167, "formation_energy_eV_per_atom": -1.216, "structure_is_by_analogy": true}, {"formula": "RbCl", "space_group": "Pm-3m", "share_of_atoms": 0.083, "formation_energy_eV_per_atom": -2.226, "structure_is_from": "the Materials Project"}], "energy_above_that_mixture_meV_per_atom": 56}, "notes_on_the_results": {"notes": ["Another state ties with parallel spins, which are shown by convention.", "The RbCl in the mixture lies 5 meV per atom below its usual form, which is in space group Fm-3m (COD 9009736).", "The magnetic order is undecided, since the lowest states are too close to rank with confidence.", "Occupations of the d shells' natural orbitals, out of 1 for each spin, with U = 2.7 eV on Mo: Mo, majority 0.99, 0.98, 0.45, 0.40, 0.32 and minority 0.38, 0.37, 0.20, 0.15 × 2.", "The electrons with a U may settle in several states, and this is the lowest that a search found in this cell. The orbitals with a U have less symmetry than the starting structure, and the atoms were free to follow.", "The crystal comes out as a metal with its U, which suits insulators: a U favours moments, and an order of charges or orbitals that would open a gap can be missed."]}, "run_times": {"relaxation_and_ground_state": ["The learned potential PET-MAD, first guess at the structure, which DFT may not use (12 atoms): 21 s on 4 vCPUs (AMD EPYC).", "r²SCAN+U+rVV10 single point, 20 runs (12 atoms, spin-polarised): from 7 s (16 k-points, light settings) to 4.3 min (24 k-points) on 4 vCPUs, summing to 21 min.", "r²SCAN+U+rVV10 single point, 47 runs: from 9 s (12 atoms, 24 k-points, spin-polarised) to 2.7 min (48 atoms, 24 k-points, spin-polarised, light settings) on 16 vCPUs, summing to 23 min.", "r²SCAN+U+rVV10 search for the lowest filling of the orbitals, 6 runs (12 atoms, spin-polarised, light settings): from 68 s (12 k-points) to 16 min (6 k-points) on 4 vCPUs (Intel Xeon), summing to 35 min.", "r²SCAN+U+rVV10 relaxation, 13 runs (spin-polarised): from 16 s (12 atoms, 48 k-points, 5 steps) to 3.9 min (12 atoms, 108 k-points, 20 steps) on 16 vCPUs, summing to 19 min.", "r²SCAN+U+rVV10 single point, 3 runs (24 k-points, spin-polarised): from 37 s (12 atoms) to 1.8 min (24 atoms, light settings) on 16 vCPUs (Intel Xeon), summing to 3.7 min.", "r²SCAN+U+rVV10 single point, 2 runs (12 atoms, 16 k-points, spin-polarised, light settings): 43 to 50 s each on 4 vCPUs (Intel Xeon).", "r²SCAN+U+rVV10 single point with band energies (12 atoms, 280 k-points, bands at 334 k-points, spin-polarised): 53 s on 16 vCPUs (Intel Xeon).", "Together these used 16 vCPU-hours."]}}